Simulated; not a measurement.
{"formula": "La6Sn2TeSe3", "space_group": "C2/m", "property": "plasma frequency and Fermi velocity", "method": {"name": "r²SCAN+rVV10", "program": "The DFT code and BoltzTraP2 26.3.1", "known_error": "In our tests on 28 metals, its plasma frequencies missed the measured ones by 13% in the median and were mostly too high, most of all in the magnets Fe and FeSn, at 1.7 and 2.6 times the measured."}, "notes": ["BoltzTraP2 interpolated the bands from 1171 irreducible k-points. The sums over the Fermi surface are at 300 K, without spin–orbit coupling. The plasma frequency is Drude's, unscreened. All electrons are taken to have one mean free path λ, which isn't calculated. Correlations that make electrons heavier are left out."], "values": {"plasma_frequency_eV": 2.86, "rms_fermi_velocity_1e5_m_per_s": 5.13, "resistivity_times_mean_free_path_1e-16_ohm_m2": 31.9, "lowest_plasma_frequency_eV": 2.79, "highest_plasma_frequency_eV": 2.98, "resistivity_times_mean_free_path_along_best_axis_1e-16_ohm_m2": 30.7, "resistivity_times_mean_free_path_along_worst_axis_1e-16_ohm_m2": 33.0}, "structure": {"cell": {"a": 19.431, "b": 4.489, "c": 8.914, "beta": 102.59}, "sites": [["La", "4i", 0.1655, 0, 0.5869], ["La", "4i", 0.1708, 0, 0.0827], ["La", "4i", 0.4995, 0, 0.2624], ["Sn", "4i", 0.3346, 0, 0.6691], ["Te", "2a", 0, 0, 0], ["Se", "2c", 0, 0, 0.5], ["Se", "4i", 0.3347, 0, 0.1655]], "relaxed_in": "r²SCAN+rVV10", "starting_structure": "a calculated one from the Alexandria database"}, "ground_state": {"method": "r²SCAN+rVV10", "program": "dft", "energy_above_hull_meV_per_atom": 23, "magnetic_order": "none"}, "notes_on_the_results": {"notes": ["The plasma frequency is 2.98 eV at 3° from the normal to the bc plane, 2.82 at 3° from c and 2.79 along b, with a root mean square of 2.86. On their own k-mesh, these sums have 0.38 states per eV and atom at the Fermi level.", "The resistivity times λ is 30.7 × 10⁻¹⁶ Ω m² at 14° from [101], 32.1 along b and 33.0 at 27° from [10−1], with a harmonic mean of 31.9."]}, "run_times": {"this_property": ["r²SCAN+rVV10 single point with band energies, 7 runs (12 atoms, 135 k-points): from 24 s (bands at 69 k-points) to 3.9 min (bands at 1,171 k-points) on 16 vCPUs, summing to 8.2 min.", "BoltzTraP2, band interpolation and Boltzmann transport, 4 runs (12 atoms, 4 bands): from 3 s (69 irreducible k-points) to 7 s (1,171 irreducible k-points) on 4 vCPUs (AMD EPYC), summing to 16 s.", "Together these used 2.2 vCPU-hours."]}}